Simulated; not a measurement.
{"formula": "Mn2ScSe3", "space_group": "C2/m", "property": "orbital make-up of the electronic states", "method": {"name": "r²SCAN, with Löwdin's projections of the states", "program": "our DFT code", "known_error": "In our tests on 61 crystals, our DFT code and VASP agreed within 0.05 eV on a centre and 1 point on a share nine times in ten, but another choice of orbitals often changes a share by 10 to 60% of itself, and typically moves a centre by 0.1 eV, or by 0.3 for an early metal's d and 0.7 for a metal's p."}, "notes": ["Our DFT code projects the states on free atoms' orbitals, made orthogonal by Löwdin's method, and our own script averages over energy, so counts and shares are approximate.", "A shell's centre is the mean energy of the middle 80% of its filled states, over all its element's atoms, and its marks are the means around their 10% and 90% points. Its count includes its share of the bonds, so a formally empty shell has one too.", "Energies are from the Fermi level, and states are counted down to −12 eV, or −17 for Sc 3d and Se 4p. A shell may have gaps between its marks, so its centre is a mean and needn't be a level. Weight in a distant band can pull a mark far out, and the centre too.", "Densities of states are of both spins, and are converged to about 5%, except beside narrow peaks and in dips. Those at the Fermi level are averaged over about 0.1 eV, so beside a steep edge they take in its tail.", "The rest of the states lies in shells that aren't named, such as most elements' outer s, or in no orbital, as between the atoms. Most metals' empty p shells aren't projected on, so their neighbours' counts and shares take in part of that weight.", "The d shell of Sc is wide enough to take in part of the neighbours' states, so its weight in the filled states and at the Fermi level can be too high.", "These states are calculated without spin–orbit coupling, which would split Se 4p.", "The remaining notes are on the crystal's structure and ground state.", "Without a U, r²SCAN can turn an insulating sulfide or selenide with moments into a metal, as r²SCAN did GaV₄S₈ in our tests, though most such metals had no gap in HSE06 either.", "r²SCAN can give a metal moments that are too large, or that the real one lacks, and can choose the wrong order.", "r²SCAN's large moments on Mn made several metals' volumes over 5% too large in our tests."], "structure": {"cell": {"a": 14.156, "b": 3.851, "c": 9.175, "beta": 104.7}, "sites": [["Mn", "4i", 0.1657, 0, 0.8326], ["Mn", "4i", 0.331, 0, 0.6629], ["Sc", "2a", 0, 0, 0], ["Sc", "2d", 0, 0.5, 0.5], ["Se", "4i", 0.0301, 0, 0.3054], ["Se", "4i", 0.3052, 0, 0.36], ["Se", "4i", 0.3596, 0, 0.9736]], "relaxed_in": "r²SCAN", "starting_structure": "a calculated one from the Alexandria database"}, "values": {"filled_shells": {"Mn 3d": {"electrons_per_atom": 5.4, "centre_eV": -3.98, "lower_mark_eV": -5.4, "upper_mark_eV": -2.1}, "Sc 3d": {"electrons_per_atom": 1.9, "centre_eV": -3.43, "lower_mark_eV": null, "upper_mark_eV": -0.3}, "Se 4p": {"electrons_per_atom": 4.9, "centre_eV": -4.66, "lower_mark_eV": -6.5, "upper_mark_eV": -2.4}}, "states_at_the_fermi_level_per_eV_per_atom": 0.18, "mean_states_per_eV_per_atom_in_ranges_from_the_fermi_level": {"−1.5 to 0 eV": 0.11, "−0.3 to 0 eV": 0.27, "0 to 0.3 eV": 0.25, "0 to 1.5 eV": 0.86}, "shares_at_the_fermi_level_percent": {"Sc 3d": 43, "Mn 3d": 38, "Se 4p": 8, "the rest": 11}, "states_at_the_fermi_level_per_eV_per_atom_of_its_element": {"Mn 3d": 0.21, "Sc 3d": 0.46, "Se 4p": 0.028}}, "ground_state": {"method": "r²SCAN", "program": "our DFT code", "energy_above_hull_meV_per_atom": 78, "magnetic_order": "ferrimagnetic", "kind_of_order_is_decided_in_this_method": false}, "notes_on_the_results": {"notes": ["Part of Sc 3d lies far down, among the s bands, which pull its lower mark down to −9.4 eV, so that isn't given as a value.", "Within 1.5 eV of the Fermi level the density of states, per eV and atom and averaged over about 0.1 eV, is highest (1.73) at the upper end of that range. Unaveraged, it is under 0.002, as in a gap or a very light band, from about −1.42 to −0.77 eV.", "The remaining notes are on the crystal's structure and ground state.", "Its opposed Mn moments are equal, as in an antiferromagnet, and it counts as ferrimagnetic only because no symmetry relates their sites."]}, "run_times": {"this_property": ["Our DFT code, r²SCAN single point with density of states (12 atoms, 400 k-points, 2,592-point k-mesh for the density of states, spin-polarised): 3.4 min on 16 vCPUs (AMD EPYC)."]}}